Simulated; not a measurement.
{"formula": "La3MgAlS7", "space_group": "P6_3", "property": "point defect", "of": {"defect": "S vacancy", "site": ["S", "6c", 0.1031, 0.5833, 0.2743]}, "method": {"name": "DD-RSH-CAM supercell at one k-point, with the atoms held where r²SCAN left them after a search in PBEsol, and corrected for its size", "program": "VASP 6.6.1, with our DFT code for the band gap and the permittivities, and pydefect 0.10.1 for the correction", "known_error": "Seven anion vacancies' levels were 0.2 eV from measured ones on average."}, "notes": ["VASP then ran DD-RSH-CAM on four of the defect's structures and on the perfect cell, with the atoms held. Those are the states that were stable in r²SCAN or might become so, and the hybrid hasn't tested any other charge. The valence-band top is the perfect cell's highest level, moved by r²SCAN's step from its k-point to the true top, and the gap of 3.7 eV is DD-RSH-CAM's by our DFT code. DD-RSH-CAM's share of exact exchange falls from 100% at short range to 17% at long range, which is the inverse of the crystal's electronic permittivity, and is half way between at 0.4 Å.", "Only the nearest neighbours are listed, so longer bonds may be left out.", "The remaining notes are on the crystal's structure and ground state.", "The gap in r²SCAN is typically 20 to 30% too narrow, by our tests."], "caution": "Some of these results are doubtful; see the notes after them.", "values": {"host_band_gap_eV": 3.75, "stable_charges": [2, 0, -1], "transition_levels": [{"charges": "+2/0", "above_valence_band_eV": 2.5, "below_conduction_band_eV": 1.25}, {"charges": "0/-1", "above_valence_band_eV": 3.59, "below_conduction_band_eV": 0.16}]}, "structure": {"cell": {"a": 10.251, "c": 6.116}, "sites": [["La", "6c", 0.1396, 0.376, 0], ["Mg", "2a", 0, 0, 0.2909], ["Al", "2b", "1/3", "2/3", 0.4201], ["S", "2b", "1/3", "2/3", 0.7834], ["S", "6c", 0.0886, 0.234, 0.5473], ["S", "6c", 0.1031, 0.5833, 0.2743]], "relaxed_in": "r²SCAN", "starting_structure": "a calculated one from the Materials Project"}, "ground_state": {"method": "r²SCAN", "program": "our DFT code", "energy_above_hull_meV_per_atom": 0, "magnetic_order": "none"}, "notes_on_the_results": {"notes": ["Charges from +2 to −2 were calculated, in a supercell of 48 atoms whose images lie 10.3 Å apart. There, at one mean-value k-point, away from Γ, VASP relaxed eleven defect structures with PBEsol, and then, with r²SCAN, the best at each charge that the defect held. A relaxation stops, often at its first step in the second functional, once it is predicted to gain under 4 meV more in the first or 8 meV in the second, and that gain is counted. One that runs out of steps may have up to 50 meV left. The size correction (after Kumagai and Oba) uses a static permittivity of 15.4 to 20.0 by axis. Of three sites it is on the one that is lowest at a charge of +2, by 0.71 and 1.21 eV in PBEsol. Its other charges were started only there, and on another site its levels may differ.", "As the Fermi level rises through the gap, the defect's charge goes from +2 to 0, then −1. (+2/0) lies 2.50 eV above the valence-band top and 1.25 eV below the conduction-band bottom. It takes more than one electron at once (negative U), and there the charge +1 lies 0.24 eV higher. (0/−1) lies 3.59 eV above the valence-band top and 0.16 eV below the conduction-band bottom.", "Counting from the valence-band top, the study from r²SCAN's energies, in HSE06's gap of 3.4 eV, has (+2/0) at 2.22 eV; (0/−1) at 3.30 eV. That puts (+2/0) 1.15 eV and (0/−1) 0.07 eV below HSE06's conduction-band bottom.", "At a charge of +2, one Al atom nearby moves 1.2 Å away from the site, and then has 4 S at 2.19 to 2.41 Å. At a charge of 0, its nearest Al (at first 2.25 Å away) moves about 0.35 Å inwards. At a charge of −1, with one unpaired electron and 75% of the atoms' spin on two La, its nearest Al (at first 2.25 Å away) moves about 0.35 Å inwards.", "Much of the conduction-band bottom lies on La, whose 4f levels r²SCAN misplaces, so the defect's levels are less sure than usual."]}, "run_times": {"this_property": ["Our DFT code, r²SCAN DFPT permittivity and Born charges with their ground state (24 atoms, 36 k-points, further k-points of its own for the field's response): 21 s on 16 vCPUs (AMD EPYC).", "Our DFT code, RPA@r²SCAN dielectric matrix at one q-point with its ground state (24 atoms, 2 k-points, 2,322 empty bands, 100 eV screening cutoff): 2.9 min on 16 vCPUs (Intel Xeon).", "Our DFT code, DD-RSH-CAM single point (24 atoms, 36 k-points): 3.2 min on 32 vCPUs (Intel Xeon).", "Our DFT code, DD-RSH-CAM's screened stand-in single point with band energies (24 atoms, 36 k-points, bands at 1 k-point): 2.7 min on 32 vCPUs (Intel Xeon).", "Our DFT code, r²SCAN single point (24 atoms, 36 k-points): 25 s on 4 vCPUs (Intel Xeon).", "Our DFT code, HSE06 single point with band energies (24 atoms, 36 k-points, bands at 1 k-point): 2.5 min on 32 vCPUs (Intel Xeon).", "Our DFT code, r²SCAN single point with band energies (24 atoms, 45 k-points, bands at 4 k-points): 27 s on 4 vCPUs (Intel Xeon).", "Our DFT code, r²SCAN DFPT Γ-point phonons, permittivity and Born charges with their ground state (24 atoms, 36 k-points, further k-points of its own for the field's response): 2.2 min on 16 vCPUs (AMD EPYC).", "pydefect, finite-size charge corrections, 15 runs: 1 to 3 s each on 4 vCPUs (AMD EPYC), summing to 30 s.", "Its runs, timed or not, include those on the perfect crystal, and the semilocal search for the defect's structures."]}}